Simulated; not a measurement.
{"formula": "ZnTiO3", "space_group": "Cmc2_1", "property": "Raman spectrum", "method": {"name": "harmonic modes at Γ, from force constants, Born charges and Raman tensors by perturbation theory in r²SCAN, with Placzek's formula for a powder's areas at 532 nm and 300 K, off resonance", "program": "The DFT code, with our own scripts for the modes, their symmetries and their areas", "known_error": "In our tests on 40 insulators, half of 110 measured Raman lines were met within 1.4%, and nine in ten within 7%; the line of largest area was the one that is measured strongest in 8 of 10 crystals (whose spectra we took from memory), and no efficiency was set against a measured one."}, "notes": ["Strongest means of largest area. Widths aren't calculated, and a narrow line may stand taller.", "Only a few kinds of bond are examined in naming a mode's motion, so it may also stretch others.", "Stability away from Γ wasn't calculated.", "The remaining notes are on the crystal's structure and ground state.", "The gap in r²SCAN is typically 20 to 30% too narrow, by our tests."], "caution": "Some of these results are doubtful; see the notes after them.", "structure": {"cell": {"a": 3.02, "b": 13.706, "c": 5.093}, "sites": [["Zn", "4a", 0, 0.0455, 0], ["Ti", "4a", 0, 0.3268, 0.0194], ["O", "4a", 0, 0.0964, 0.3496], ["O", "4a", 0, 0.2448, 0.6625], ["O", "4a", 0, 0.4193, 0.2816]], "relaxed_in": "r²SCAN", "starting_structure": "a calculated one from the Alexandria database"}, "values": {"lines_allowed_by_symmetry": 27, "strongest_line_cm-1": 276, "strongest_line_percent_of_area": 19, "strongest_line_efficiency_1e-9_per_cm_per_sr": 700, "total_efficiency_1e-9_per_cm_per_sr": 3600, "lines": [{"frequency_cm-1": 48, "symmetry": "B2", "area_percent_of_strongest": null, "kinetic_energy_and_motion": "O 52%, Zn 34%"}, {"frequency_cm-1": 69, "symmetry": "A2", "area_percent_of_strongest": 7, "kinetic_energy_and_motion": "Zn 84%"}, {"frequency_cm-1": 99, "symmetry": "B1", "area_percent_of_strongest": 34, "kinetic_energy_and_motion": "Ti 67%, Zn 25%; stretches Ti–O"}, {"frequency_cm-1": 101, "symmetry": "A2", "area_percent_of_strongest": 12, "kinetic_energy_and_motion": "Ti 95%"}, {"frequency_cm-1": 105, "symmetry": "A1", "area_percent_of_strongest": 22, "kinetic_energy_and_motion": "Zn 60%, O 40%"}, {"frequency_cm-1": 156, "symmetry": "A1", "area_percent_of_strongest": 36, "kinetic_energy_and_motion": "O 60%, Zn 38%"}, {"frequency_cm-1": 212, "symmetry": "B1", "area_percent_of_strongest": 7, "kinetic_energy_and_motion": "O 72%, Zn 26%; stretches Ti–O"}, {"frequency_cm-1": 215, "symmetry": "B2", "area_percent_of_strongest": 9, "kinetic_energy_and_motion": "Zn 51%, O 36%"}, {"frequency_cm-1": 245, "symmetry": "A1", "area_percent_of_strongest": 13, "kinetic_energy_and_motion": "O 42%, Zn 42%, Ti 16%"}, {"frequency_cm-1": 274, "symmetry": "B2", "area_percent_of_strongest": 42, "kinetic_energy_and_motion": "O 75%, Zn 15%"}, {"frequency_cm-1": 276, "symmetry": "A1", "area_percent_of_strongest": 100, "kinetic_energy_and_motion": "Ti 62%, O 35%; stretches Ti–O"}, {"frequency_cm-1": 290, "symmetry": "A2", "area_percent_of_strongest": 1, "kinetic_energy_and_motion": "O 98%; stretches Ti–O"}, {"frequency_cm-1": 314, "symmetry": "A1", "area_percent_of_strongest": 38, "kinetic_energy_and_motion": "O 47%, Ti 47%"}, {"frequency_cm-1": 336, "symmetry": "B2", "area_percent_of_strongest": 20, "kinetic_energy_and_motion": "O 41%, Ti 32%, Zn 27%"}, {"frequency_cm-1": 370, "symmetry": "B2", "area_percent_of_strongest": 1, "kinetic_energy_and_motion": "Ti 53%, Zn 24%, O 23%"}, {"frequency_cm-1": 410, "symmetry": "B1", "area_percent_of_strongest": 22, "kinetic_energy_and_motion": "O 99%; stretches Ti–O"}, {"frequency_cm-1": 415, "symmetry": "A2", "area_percent_of_strongest": 41, "kinetic_energy_and_motion": "O 99%; stretches Ti–O"}, {"frequency_cm-1": 418, "symmetry": "B2", "area_percent_of_strongest": 5, "kinetic_energy_and_motion": "O 72%, Ti 23%"}, {"frequency_cm-1": 422, "symmetry": "A1", "area_percent_of_strongest": 25, "kinetic_energy_and_motion": "O 94%; stretches Zn–O"}, {"frequency_cm-1": 472, "symmetry": "A1", "area_percent_of_strongest": 11, "kinetic_energy_and_motion": "O 77%, Ti 18%; stretches Ti–O and Zn–O"}, {"frequency_cm-1": 494, "symmetry": "A2", "area_percent_of_strongest": 3, "kinetic_energy_and_motion": "O 90%; stretches Zn–O"}, {"frequency_cm-1": 505, "symmetry": "B1", "area_percent_of_strongest": 4, "kinetic_energy_and_motion": "O 92%; stretches Zn–O"}, {"frequency_cm-1": 573, "symmetry": "B2", "area_percent_of_strongest": 7, "kinetic_energy_and_motion": "O 83%, Ti 16%; stretches Ti–O"}, {"frequency_cm-1": 596, "symmetry": "A1", "area_percent_of_strongest": 14, "kinetic_energy_and_motion": "O 87%; stretches Ti–O and Zn–O"}, {"frequency_cm-1": 625, "symmetry": "B2", "area_percent_of_strongest": 4, "kinetic_energy_and_motion": "O 91%; stretches Ti–O and Zn–O"}, {"frequency_cm-1": 742, "symmetry": "B2", "area_percent_of_strongest": 4, "kinetic_energy_and_motion": "O 97%; stretches Ti–O"}, {"frequency_cm-1": 774, "symmetry": "A1", "area_percent_of_strongest": 36, "kinetic_energy_and_motion": "O 87%; stretches Ti–O"}], "optical_modes_by_where_symmetry_allows_them": {"Raman": "5A2", "Raman and infrared": "9A1 + 4B1 + 9B2"}, "mean_electronic_permittivity": 5.49}, "ground_state": {"method": "r²SCAN", "program": "dft", "energy_above_hull_meV_per_atom": 69, "magnetic_order": "none"}, "notes_on_the_results": {"notes": ["Its lines under 50 cm⁻¹ aren't counted among the strongest, in the shares or in the efficiencies. They lie close to the laser's own line, and their areas go nearly as the inverse square of an unsure frequency. As calculated, and in percent of the strongest line above 50 cm⁻¹, the area is 78 at 48 cm⁻¹.", "A spectrum might not resolve the strongest and the line at 274.4 cm⁻¹. As one line, they would have an efficiency of 987 × 10⁻⁹ per cm and steradian, but only vibrations that symmetry makes equal count as one line here.", "In the vibration at 276 cm⁻¹, with the largest move of an atom taken as 0.1 Å, the first-order changes of length include −0.06 to +0.17 Å for Ti–O (1.84 to 2.14 Å long, and changing most at 2.14) and −0.08 to −0.03 Å for Zn–O (1.91 to 2.09 Å long, and changing most at 2.09).", "For the three strongest lines above 50 cm⁻¹, the sites with at least 15% of the kinetic energy are: Ti (62%) and O2 (19%) in the A1 line at 276 cm⁻¹; O3 (37%), O1 (27%) and Zn (15%) in the B2 line at 274 cm⁻¹; O2 (81%) and O1 (18%) in the A2 line at 415 cm⁻¹. An element's sites are numbered in the structure's order.", "With a least direct gap of only 2.87 eV in r²SCAN, the Raman strengths are rough, and in our test a gap of 1.2 eV gave ZnO the wrong strongest line. They grow fast as a gap narrows, so any error in the gap shows in them, and a laser of 2.33 eV that is near the real gap, or above it, gives other strengths, by resonance.", "Polar modes are given at their transverse frequencies, with only the Raman area that is scattered within about 15 cm⁻¹ of those. Their longitudinal and oblique waves scatter at other frequencies, up to 812 cm⁻¹, and are left out of the lines, the total and the shares.", "The remaining notes are on the crystal's structure and ground state.", "Another structure of this formula, one from the Materials Project in space group R-3, lies 61 meV per atom below the crystal."]}, "run_times": {"this_property": ["r²SCAN DFPT Γ-point phonons, permittivity and Born charges with their ground state (10 atoms, 162 k-points, further k-points of its own for the field's response): 32 s on 16 vCPUs (Intel Xeon).", "r²SCAN DFPT Γ-point phonons with their ground state (10 atoms, 756 k-points): 2.0 min on 16 vCPUs (Intel Xeon).", "r²SCAN DFPT Raman tensors and χ⁽²⁾ with their ground state (10 atoms, 320 k-points, further k-points of its own for the field's response): 50 s on 16 vCPUs (Intel Xeon).", "Together these used 55 vCPU-minutes."]}}